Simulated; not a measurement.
{"formula": "Zn2GeSiP4", "space_group": "I-4", "property": "electric field gradients and quadrupole couplings", "method": {"name": "r²SCAN", "program": "dft", "known_error": "In our tests on 74 crystals, 83 quadrupole couplings of various elements lay typically 10% from the measured ones, and within 25% four times in five, though small ones can be far off."}, "notes": ["The gradients are for atoms at rest. Vzz is the tensor's principal value of largest size. A coupling is the size of eQVzz/h, for the isotope's tabulated quadrupole moment Q (Stone, IAEA, INDC(NDS)-0833, 2021). A site's number counts its element's sites in the structure's order.", "The remaining notes are on the crystal's structure and ground state.", "The gap in r²SCAN is typically 20 to 30% too narrow, by our tests."], "caution": "Some of these results are doubtful; see the notes after them.", "values": {"sites": {"Zn1": {"Vzz_1e21_V_per_m2": 0.48, "asymmetry": 0.0, "Vzz_axis": "along c", "isotope": "67Zn", "quadrupole_coupling_size_MHz": 1.41, "highest_NQR_line_MHz": 0.423}, "Zn2": {"Vzz_1e21_V_per_m2": 1.59, "asymmetry": 0.0, "Vzz_axis": "along c", "isotope": "67Zn", "quadrupole_coupling_size_MHz": 4.69, "highest_NQR_line_MHz": 1.41}, "Ge": {"Vzz_1e21_V_per_m2": -0.24, "asymmetry": 0.0, "isotope": "73Ge", "quadrupole_coupling_size_MHz": 1.14, "highest_NQR_line_MHz": 0.191}, "Si": {"Vzz_1e21_V_per_m2": 0.059, "asymmetry": 0.0}, "P": {"Vzz_1e21_V_per_m2": -6.38, "asymmetry": 0.93}}}, "structure": {"cell": {"a": 5.412, "c": 10.595}, "sites": [["Zn", "2a", 0, 0, 0], ["Zn", "2c", 0, 0.5, 0.25], ["Ge", "2b", 0, 0, 0.5], ["Si", "2d", 0, 0.5, 0.75], ["P", "8g", 0.2395, 0.2562, 0.6277]], "relaxed_in": "r²SCAN", "starting_structure": "a calculated one from the Open Quantum Materials Database"}, "ground_state": {"method": "r²SCAN", "program": "dft", "energy_above_hull_meV_per_atom": 0, "magnetic_order": "none"}, "notes_on_the_results": {"notes": ["Where the asymmetry is near 1, Vzz's sign and axis say little."]}, "run_times": {"this_property": ["r²SCAN single point with electric field gradients (8 atoms, 245 k-points): 15 s on 4 vCPUs (Intel Xeon)."]}}